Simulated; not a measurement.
{"formula": "Ti3Rh5", "space_group": "Cmmm", "property": "electric field gradients and quadrupole couplings", "method": {"name": "r²SCAN", "program": "dft", "known_error": "In our tests on 74 crystals, 83 quadrupole couplings of various elements lay typically 10% from the measured ones, and within 25% four times in five, though small ones can be far off."}, "notes": ["The gradients are for atoms at rest. Vzz is the tensor's principal value of largest size. A coupling is the size of eQVzz/h, for the isotope's tabulated quadrupole moment Q (Stone, IAEA, INDC(NDS)-0833, 2021). A site's number counts its element's sites in the structure's order."], "caution": "Some of these results are doubtful; see the notes after them.", "values": {"sites": {"Ti1": {"Vzz_1e21_V_per_m2": 3.66, "asymmetry": 0.97, "isotope": "49Ti", "quadrupole_coupling_size_MHz": 21.9, "highest_NQR_line_MHz": 4.21}, "Ti2": {"Vzz_1e21_V_per_m2": 0.37, "asymmetry": 0.28, "Vzz_axis": "along c", "isotope": "49Ti", "quadrupole_coupling_size_MHz": 2.23, "highest_NQR_line_MHz": 0.475}, "Rh1": {"Vzz_1e21_V_per_m2": 8.22, "asymmetry": 0.4}, "Rh2": {"Vzz_1e21_V_per_m2": -8.82, "asymmetry": 0.68}, "Rh3": {"Vzz_1e21_V_per_m2": -2.07, "asymmetry": 0.31}}}, "structure": {"cell": {"a": 7.012, "b": 8.136, "c": 4.027}, "sites": [["Ti", "2a", 0, 0, 0], ["Ti", "4j", 0, 0.2915, 0.5], ["Rh", "2b", 0.5, 0, 0], ["Rh", "4e", 0.25, 0.25, 0], ["Rh", "4h", 0.2136, 0, 0.5]], "relaxed_in": "r²SCAN", "starting_structure": "a calculated one from the Alexandria database"}, "ground_state": {"method": "r²SCAN", "program": "dft", "energy_above_hull_meV_per_atom": 17, "magnetic_order": "none"}, "notes_on_the_results": {"notes": ["At Rh1, Rh2 and Rh3, a coarser mesh of k-points may change the gradient by up to a quarter, or by 0.04 × 10²¹ V/m² where it is small.", "Where the asymmetry is near 1, Vzz's sign and axis say little.", "The remaining notes are on the crystal's structure and ground state.", "The crystal lies 17 meV per atom above another structure of this formula, a measured one (COD 1523696) in space group Pbam."]}, "run_times": {"this_property": ["r²SCAN single point with electric field gradients, 2 runs (8 atoms): 12 s (1,600 k-points) and 16 s (3,380 k-points) on 16 vCPUs (AMD EPYC)."]}}